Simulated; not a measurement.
{"reaction": "BMe3(NH2Me) → BMe3 + MeNH2", "what": "Loss of NH2Me from trimethyl(methylamine)boron as a neutral molecule, in the gas", "ligands": {"Me": "methyl", "NH2Me": "methylamine"}, "about": "Each species is calculated as one uncharged molecule in vacuum, in its lowest form found, whatever its form in a real solid, liquid or vapour. Molecules are chosen to fill series, and some have never been made.", "series": ["Loss of NH2Me from MMe3(NH2Me) as a neutral molecule, in the gas", "Loss of L from BMe3L as a neutral molecule, in the gas", "Loss of NH2Me from B(NH2Me)Z3 as a neutral molecule, in the gas"], "method": {"program": "The DFT code, in Gaussian basis sets, with all electrons and scalar relativity (X2C).", "structures": "Shapes, conformers and spins were searched with the learned potential OrbMol-v2. The lowest few of each spin were then relaxed in PBE0-D3(BJ), which also gave the harmonic vibrations. That used x2c-TZVPPall on C and H, and the energies' basis on other atoms.", "energies": "Single points on those structures, each with a search for lower electronic states, in x2c-TZVPPall (quadruple zeta from K on) with added diffuse functions, and with no counterpoise correction. Open shells are unrestricted, and so is a singlet where that lowers it. Each species has the spin that is lowest in ωB97M-V, which is the main method. ωB97M(2) is a double hybrid.", "CCSD(T)": "On restricted Hartree–Fock orbitals, in x2c-TZVPPall, plus MP2's change on going to x2c-QZVPPall with added diffuse functions. Hf to Hg instead have cc-pwCVTZ-PP and cc-pwCVQZ-PP, with core potentials. The valence is correlated, with any shells just under it, and the rest is frozen. It isn't extrapolated to a complete basis.", "thermal_terms": "An ideal gas at 1 bar, of rigid rotors with PBE0-D3(BJ)'s unscaled harmonic vibrations. The entropy of modes under about 100 cm⁻¹ is damped by Grimme's formula. Only one conformer counts, so entropies and free energies of floppy molecules are rough. All the methods share these terms, and the spin–orbit shift.", "charges_and_bond_orders": "Intrinsic charges and spin populations come from the DFT code's own form of intrinsic atomic orbitals, and bond orders are Wiberg–Mayer indices in similar orbitals.", "spin_orbit_coupling": "Only degenerate radicals' first-order lowering is counted, from their PBE0 orbitals, or for a free atom from the DFT code's built-in PBE atom."}, "check_against_measurements": "On 25 measured binding enthalpies of neutral ligands (mostly CO on transition metals, and amines and ethers on group 13), ωB97M-V is off by a mean of 13 kJ/mol (12%), and misses the marks that were set beforehand. Its changes between like molecules are 52% off, and 23 of the 27 clear ones have the right sign. The other methods' mean errors are PBE0-D3(BJ) 14% (a miss), r²SCAN-D4 17% (a miss), ωB97M(2) 27% (a miss), CCSD(T) 9.9% on 18. CCSD(T)'s leaves out 2 cases with a free Cu atom or opposed spins, withheld by a rule made after this check showed that such values can be far off.", "check_of_the_search": "Of 139 random reactions that were searched again, with 2.5 times the effort and other random starts, 0 of 263 species and 2 of 32 saddles came out over 4 kJ/mol lower. The largest fall in a barrier was 41 kJ/mol (13%). The reaction enthalpies moved by a mean of 0.1 kJ/mol (0.04%). That leaves out 1 whose repeat hadn't ended.", "products_less_reactants": {"enthalpy_at_298_K_kJ_per_mol": {"ωB97M-V": 72.9, "PBE0-D3(BJ)": 77.6, "r²SCAN-D4": 73.4, "ωB97M(2)": 77.6, "CCSD(T)": 79.7}, "agreement": "The 5 values agree on its sign. They span 7 kJ/mol, or 9% of ωB97M-V's.", "its_parts_kJ_per_mol": {"ωB97M-V electronic energy": 85.4, "spin–orbit shift": 0.0, "PBE0-D3(BJ) zero-point energy": -18.1, "heating to 298 K": 5.6}, "PBE0-D3(BJ)_entropy_at_298_K_J_per_mol_K": 187, "ωB97M-V_Gibbs_energy_at_1_bar_kJ_per_mol": {"298 K": 17, "500 K": -19, "700 K": -53}, "D3(BJ)_dispersion's_part_of_PBE0's_value_kJ_per_mol": 14.6}, "the_broken_bond_in_PBE0-D3(BJ)": {"ligand": "NH2Me", "distances_Å": {"B–N": 1.669}, "bond_order": 0.67, "relaxed_force_constant_N_per_m": 149, "ligand's_intrinsic_charge_e": 0.44, "ligand's_Bader_charge_e": 0.08, "electronic_energy_to_part_the_unrelaxed_fragments_kJ_per_mol": 166, "their_relaxation_afterwards_kJ_per_mol": {"the rest": -74, "the ligand": -2}}, "ceilings_on_the_rate": {"method": "A rough ceiling, as no path was searched: the equilibrium constant, times the rate at which the two products would rejoin if every collision of hard spheres 5 Å across did so, and at most kT/h. A barrier to rejoining, a change of spin or the need to line up makes the real rate lower, perhaps by powers of ten. It's the forward rate alone, in the high-pressure limit, so a small molecule at a reactor's pressure can be far slower, and a surface far faster. The rates aren't checked against measurements, and an error of 10 kJ/mol changes one 8-fold at 300 °C. The methods share their entropies, whose error can be tenfold too, and isn't in the spread.", "200 °C": {"log10_of_the_rate_per_s": {"ωB97M-V": 11.5, "PBE0-D3(BJ)": 11.0, "r²SCAN-D4": 11.4, "ωB97M(2)": 11.0, "CCSD(T)": 10.7}, "spread_across_methods_in_powers_of_ten": 0.7, "in_ωB97M-V": {"set_by": "the products' parting", "ΔH_kJ_per_mol": 72, "log10_of_the_prefactor_of_exp(−ΔH/RT)_per_s": 19.5}}, "300 °C": {"log10_of_the_rate_per_s": {"ωB97M-V": 12.8, "PBE0-D3(BJ)": 12.3, "r²SCAN-D4": 12.7, "ωB97M(2)": 12.3, "CCSD(T)": 12.1}, "spread_across_methods_in_powers_of_ten": 0.6, "in_ωB97M-V": {"set_by": "the products' parting", "ΔH_kJ_per_mol": 71, "log10_of_the_prefactor_of_exp(−ΔH/RT)_per_s": 19.3}}, "400 °C": {"log10_of_the_rate_per_s": {"ωB97M-V": 13.1, "PBE0-D3(BJ)": 13.1, "r²SCAN-D4": 13.1, "ωB97M(2)": 13.1, "CCSD(T)": 13.1}, "spread_across_methods_in_powers_of_ten": 0.0, "at the cap that kT/h sets": ["ωB97M-V", "PBE0-D3(BJ)", "r²SCAN-D4", "ωB97M(2)"]}}, "species": [{"species": "BMe3(NH2Me)", "name": "trimethyl(methylamine)boron", "formula": "C4H14BN", "spin": "singlet", "starts_relaxed": {"by the learned potential": 40, "by DFT, until clearly higher": 1}, "in_PBE0-D3(BJ)": {"bonds_to_the_centre": [{"ligand": "Me", "count": 3, "distances_Å": {"B–C": 1.616}, "bond_order": 0.95, "relaxed_force_constant_N_per_m": 306, "ligand's_intrinsic_charge_e": -0.21}, {"ligand": "NH2Me", "count": 1, "distances_Å": {"B–N": 1.669}, "bond_order": 0.67, "relaxed_force_constant_N_per_m": 149, "ligand's_intrinsic_charge_e": 0.44}], "angles_degrees": {"C–B–C": [113, 114], "C–B–N": [103, 106]}, "centre's_charge_e": {"intrinsic": 0.2, "Bader": 1.96}, "dipole_moment_D": 4.6, "highest_filled_level_eV": -7.33, "orbital_gap_eV": 6.75, "zero_point_energy_kJ_per_mol": 482.2, "entropy_at_298_K_J_per_mol_K": 376, "strongest_harmonic_infrared_bands_[cm⁻¹,km/mol]": [[1015, 133], [1316, 99], [2995, 116], [3062, 114], [3094, 100]], "atoms_Å": "B 0.000 0.000 0.000; C -1.141 0.362 1.086; H -2.159 0.388 0.681; H -1.149 -0.402 1.870; H -0.968 1.318 1.600; C -0.335 -1.299 -0.902; H -0.279 -2.196 -0.277; H -1.339 -1.299 -1.339; H 0.379 -1.459 -1.721; C 1.488 -0.040 0.637; H 1.569 -0.861 1.355; H 1.753 0.872 1.188; H 2.278 -0.210 -0.107; C -1.127 1.627 -1.814; N 0.081 1.295 -1.050; H -1.410 0.763 -2.411; H -1.932 1.846 -1.117; H -0.966 2.485 -2.468; H 0.369 2.094 -0.493; H 0.850 1.099 -1.684"}}, {"species": "BMe3", "name": "trimethylborane", "formula": "C3H9B", "spin": "singlet", "starts_relaxed": {"by the learned potential": 16, "by DFT, until clearly higher": 1}, "in_PBE0-D3(BJ)": {"bonds_to_the_centre": [{"ligand": "Me", "count": 3, "distances_Å": {"B–C": 1.568}, "bond_order": 1.03, "relaxed_force_constant_N_per_m": 368, "ligand's_intrinsic_charge_e": -0.14}], "angles_degrees": {"C–B–C": [120]}, "centre's_charge_e": {"intrinsic": 0.41, "Bader": 2.01}, "dipole_moment_D": 0.0, "highest_filled_level_eV": -8.5, "orbital_gap_eV": 8.29, "zero_point_energy_kJ_per_mol": 295.4, "entropy_at_298_K_J_per_mol_K": 322, "strongest_harmonic_infrared_bands_[cm⁻¹,km/mol]": [[985, 27], [1180, 108], [1324, 262], [3081, 29], [3124, 89]], "atoms_Å": "B 0.000 0.000 0.000; C 1.081 -0.205 -1.118; H 1.787 0.635 -1.079; H 0.628 -0.141 -2.113; H 1.655 -1.131 -1.052; C -0.105 -1.022 1.185; H 0.853 -1.059 1.718; H -0.892 -0.817 1.913; H -0.245 -2.036 0.796; C -0.974 1.227 -0.068; H -1.012 1.754 0.891; H -1.993 0.848 -0.220; H -0.764 1.949 -0.860"}}, {"species": "MeNH2", "name": "methylamine", "formula": "CH5N", "smiles": "CN", "spin": "singlet"}], "run_times": ["search over shapes, conformers and spins, with the learned potential OrbMol-v2, 3 runs (7 to 20 atoms): 12 to 113 s each on 4 vCPUs (AMD EPYC, Intel Xeon).", "PBE0-D3(BJ) relaxations and vibrations, in the DFT code (20 atoms): 70 s on 8 vCPUs (AMD EPYC).", "single points in four functionals, with PBE0's charges and bond orders, in the DFT code (20 atoms): 77 s on 8 vCPUs (AMD EPYC).", "PBE0-D3(BJ) relaxations and vibrations, in the DFT code, 2 runs (7 to 13 atoms): 18 to 20 s each on 4 vCPUs (AMD EPYC).", "single points in four functionals, with PBE0's charges and bond orders, in the DFT code, 2 runs (7 to 13 atoms): 11 to 42 s each on 4 vCPUs (AMD EPYC).", "CCSD(T) in a triple-zeta basis, and MP2 in a quadruple-zeta one, in the DFT code (20 atoms): 187 s on 16 vCPUs (AMD EPYC).", "CCSD(T) in a triple-zeta basis, and MP2 in a quadruple-zeta one, in the DFT code (13 atoms): 21 s on 8 vCPUs (AMD EPYC).", "CCSD(T) in a triple-zeta basis, and MP2 in a quadruple-zeta one, in the DFT code (7 atoms): 5 s on 4 vCPUs (AMD EPYC).", "PBE0-D3(BJ) single points of the two unrelaxed fragments, in the DFT code (13 atoms): 6 s on 4 vCPUs (AMD EPYC)."]}